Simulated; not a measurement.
{"formula": "In3AlSb4", "space_group": "P-43m", "property": "barrier to an ion's migration", "of": {"ion": "Al", "charge": 3, "mechanism": "vacancy", "path": "the easiest"}, "method": {"name": "r²SCAN+rVV10 in a supercell, on paths from nudged elastic bands in the learned potential PET-MAD", "program": "The DFT code, with UPET 0.3.1 and ASE 3.30 for the paths"}, "notes": ["The barrier is the least energy, above the lowest form of one isolated vacancy, at which the hops that were found join into an endless path. The energy to make the vacancy, its binding to other defects, and zero-point motion are left out.", "The supercell has 64 atoms and repeats every 12.9 Å, with the crystal's lattice held. The vacancy is made by removing Al³⁺, against a uniform background charge, so no polaron goes with it. A real vacancy may take a lower charge than that.", "The potential's own values and the size corrections come from structures that the learned potential PET-MAD relaxed and DFT didn't. The potential was trained on r²SCAN, and has no notion of charge.", "Each energy has its own size correction, for the strain between the defect and its periodic copies, which the potential finds in a cell of 256 atoms. By a sum over point charges, the charge's interaction with its copies makes the barrier too high by about 4.3 eV divided by the static permittivity, which wasn't calculated.", "The search follows a limited number of forms and hops, and can miss a lower path.", "Fixed settings of the search for hops, unless a run says otherwise: BFGS relaxes the defect's forms to 0.015 eV/Å or for 150 steps, whichever comes first. A band starts with 5 to 9 images between its ends, and has springs of 1 eV/Å² and the improved tangent. FIRE moves it to 0.3 eV/Å or for 25 steps, and then, with its top image climbing and looser limits for the others, to 0.04 eV/Å or for 80 steps. A band that passes a resting place is split there. A top image that hasn't settled is then moved on its own, by BFGS. A hop is given up if its ends relax to other places, if over 0.12 eV/Å is left on its top image, or if an atom jumps over 2.2 Å between images. In a larger cell BFGS relaxes each form and saddle to 0.01 eV/Å or for 110 steps, with a saddle kept from moving along its band. Any band still running 120 minutes into the search is stopped, and so is any relaxation at 180 minutes.", "Fixed settings of DFT's correction of a hop: it takes up to 10 quasi-Newton steps, which start from the potential's force constants and move no atom over 0.2 Å. They end once the next is predicted to change the energy by under 0.02 eV, or 0.06 after the last that is allowed, and that change is added. A saddle whose first forces reach 0.15 eV/Å (rms) is also tested by a step off it, if any step is left.", "The values leave out spin–orbit coupling.", "The remaining notes are on the crystal's structure and ground state.", "Without spin–orbit coupling, a narrow gap in r²SCAN+rVV10 of a compound of Sb, Te, Hg or Tl can be too wide as well as too narrow.", "With spin–orbit coupling a gap in r²SCAN+rVV10 is usually too narrow, so it needn't be nearer the real one than the gap without."], "caution": "Some of these results are doubtful; see the notes after them.", "values": {"barrier_by_its_own_sites_alone_eV": 2.38, "path_crosses_the_crystal": "in all three directions", "hops_calculated_in_DFT": [{"between": "two Al sites", "length_Å": 6.43, "direction": "along ⟨100⟩", "saddle_above_the_lowest_form_eV": 2.38}], "neighbours_of_the_moving_ion": {"at_the_limiting_saddle": "3 Sb at 2.62 to 2.83 Å and 4 In at 3.29 to 3.60 Å", "nearest_other_atom_there": "Sb at 3.31 Å", "nearest_Sb_there_had_they_not_moved": "2.39 to 3.08 Å", "nearest_Sb_when_it_is_on_its_lattice_site": "4 at 2.69 Å"}, "size_correction_in_the_barrier_eV": -0.2, "by_the_learned_potential_alone": {"barrier_by_its_own_sites_alone_eV": 2.38, "energies_along_the_limiting_hop_without_size_correction_eV": [0.0, 0.3, 1.88, 2.58, 2.5, 2.48, 2.5, 2.57, 1.86, 0.3, 0.0], "limiting_hop_bows_by_Å": 0.4}}, "structure": {"cell": {"a": 6.427}, "sites": [["In", "3c", 0, 0.5, 0.5], ["Al", "1a", 0, 0, 0], ["Sb", "4e", 0.2415, 0.2415, 0.2415]], "relaxed_in": "r²SCAN+rVV10", "starting_structure": "an ordered model of a disordered alloy, made by putting other elements into a structure from the Materials Project or the Crystallography Open Database and relaxing it with the learned potential PET-OMat"}, "ground_state": {"method": "r²SCAN+rVV10", "program": "dft", "energy_above_hull_meV_per_atom": 6, "magnetic_order": "none"}, "notes_on_the_results": {"notes": ["Only hops between Al's own sites were tried, and the limiting one is 6.43 Å long, while In has like sites 4.54 Å from them. A path by way of those is probably lower, so this needn't be Al's real barrier. In three zinc-blende alloys, an ion's barrier by such long hops was 1.7 to 2.3 times that by short ones, at a composition where it had most of the sites.", "In the potential, and before any correction for the cell's size, the limiting hop has a resting place on the way, 0.10 eV below the saddle.", "On the potential's vacancy and saddle, r²SCAN+rVV10 found forces of 0.07 eV/Å (rms). Relaxing them in r²SCAN+rVV10 moved atoms by up to 0.06 Å. That took 1 step for the vacancy and 1 step for the saddle.", "In the supercell the potential has 2.58 eV for the saddle that limits its own easiest path, and on the same structures, with no atom moved, a second potential, PET-OMat, has 2.23 eV.", "The remaining notes are on the crystal's structure and ground state.", "Another structure of this formula, one built by analogy with a form of In₃GaSb₄, in space group I-42m, lies 5 meV per atom below the crystal."]}, "run_times": {"this_property": ["The learned potential PET-MAD, relaxations and nudged elastic bands for a vacancy's hops (63 atoms, at least 2 paths, minima and saddles relaxed again with 255 atoms): 3.2 min on 16 vCPUs (Intel Xeon).", "The learned potential PET-MAD, finite-difference Hessian to precondition DFT's steps, 2 runs (63 atoms): 42 to 50 s each on 4 vCPUs (Intel Xeon).", "r²SCAN+rVV10 single point, 2 runs (63 atoms, 4 k-points, charged cell): 33 to 45 s each on 4 vCPUs.", "r²SCAN+rVV10 single point, 2 runs (63 atoms, 4 k-points, charged cell): 15 to 19 s each on 16 vCPUs (AMD EPYC).", "Together these used 72 vCPU-minutes."]}}